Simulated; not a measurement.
{"formula": "GdSi", "space_group": "Pnma", "property": "magnetic moments under pressure", "method": {"name": "r²SCAN, from cells of slightly less and more volume with the shape and atoms relaxed, at 0 K", "program": "our DFT code", "known_error": "In our tests of r²SCAN on three strongly magnetic metals, the net moment's fall with pressure was within 12% of the measured one in two of them, but three times too small in YFe₂, and in 29 crystals whose d ln m/d ln V was 1 or more, another meta-GGA found no magnetic order in half, and typically differed by a factor of two in the rest."}, "notes": ["The remaining notes are on the crystal's structure and ground state.", "A real form can lie above another if it is made at high pressure or temperature. DFT can also misrank two forms, as r²SCAN puts rutile above anatase, and hcp Co above bcc.", "r²SCAN can choose the wrong magnetic order in a metal."], "caution": "The crystal's structure or ground state is in some doubt; see the notes after the results.", "values": {"log_moment_slope_with_log_volume": 0.04, "hydrostatic_bulk_modulus_GPa": 88.7}, "structure": {"cell": {"a": 8.016, "b": 3.869, "c": 5.76}, "sites": [["Gd", "4c", 0.1788, 0.25, 0.1143], ["Si", "4c", 0.037, 0.25, 0.6248]], "relaxed_in": "r²SCAN", "starting_structure": "a measured one from the Crystallography Open Database"}, "ground_state": {"method": "r²SCAN", "program": "our DFT code", "energy_above_hull_meV_per_atom": 13, "magnetic_order": "antiferromagnetic", "kind_of_order_is_decided_in_this_method": false}, "repeats": [{"of": "a calculation under pressure", "report": ["This is VASP's calculation of the response to pressure, in r²SCAN, after the crystal was relaxed again.", "Under pressure: with 2% less and more volume (steps of 0.02 in ln V), and the shape and atoms relaxed, in the same magnetic order, the pressure changes by +1.83 and −1.69 GPa, which is a bulk modulus of 87.9 GPa.", "The integral of the spin density's size, which is 3.78 μB per atom, changes by −0.07% when squeezed and by +0.07% when stretched, so d ln m/d ln V is 0.03.", "To allow for noise, this repeat takes a kink 1.5 times as large as a first run would. It may leave a strained cell's shape less fully relaxed."], "run_times": {"this_calculation": ["The learned potential PET-OMat, finite-difference Hessian to precondition DFT's relaxation, 4 runs (16 atoms): 8 to 11 s each on 4 vCPUs (Intel Xeon), summing to 35 s."]}}], "notes_on_the_results": {"notes": ["With 2% less and more volume (steps of 0.02 in ln V), and the shape and atoms relaxed, in the same magnetic order, the pressure changes by +1.85 and −1.70 GPa, which is a bulk modulus of 88.7 GPa. Each 1% of volume changes a by 0.33%, b by 0.33% and c by 0.34%.", "The integral of the spin density's size, which is 3.78 μB per atom, changes by −0.07% when squeezed and by +0.07% when stretched, so d ln m/d ln V is 0.04.", "The remaining notes are on the crystal's structure and ground state.", "The crystal lies 13 meV per atom above another structure of this formula, one built by analogy with a form of YSi, in space group Cmcm.", "The magnetic order is undecided, since the lowest states are too close to rank with confidence."]}, "run_times": {"this_property": ["Our DFT code, r²SCAN relaxation in a fixed cell, 7 runs (16 atoms, 252 k-points, spin-polarised): from 34 s (1 step) to 66 s (4 steps) on 16 vCPUs (AMD EPYC), summing to 6.3 min."]}}